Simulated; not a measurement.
{"formula": "Ca3CuGa2", "space_group": "Pnma", "property": "orbital make-up of the electronic states", "method": {"name": "r²SCAN, with Löwdin's projections of the states", "program": "our DFT code", "known_error": "In our tests on 61 crystals, our DFT code and VASP agreed within 0.05 eV on a centre and 1 point on a share nine times in ten, but another choice of orbitals often changes a share by 10 to 60% of itself, and typically moves a centre by 0.1 eV, or by 0.3 for an early metal's d and 0.7 for a metal's p."}, "notes": ["Our DFT code projects the states on free atoms' orbitals, made orthogonal by Löwdin's method, and our own script averages over energy, so counts and shares are approximate.", "A shell's centre is the mean energy of the middle 80% of its filled states, over all its element's atoms, and its marks are the means around their 10% and 90% points. Its count includes its share of the bonds, so a formally empty shell has one too.", "Energies are from the Fermi level, and states are counted down to −12 eV, or −17 for Ga 4s and Ga 4p. A shell may have gaps between its marks, so its centre is a mean and needn't be a level. Weight in a distant band can pull a mark far out, and the centre too.", "Densities of states are of both spins, and are converged to about 5%, except beside narrow peaks and in dips. Those at the Fermi level are averaged over about 0.1 eV, so beside a steep edge they take in its tail.", "The rest of the states lies in shells that aren't named, such as most elements' outer s, or in no orbital, as between the atoms. Most metals' empty p shells aren't projected on, so their neighbours' counts and shares take in part of that weight.", "The empty d shell of Ca is projected on for the shares, and not for the counts.", "The d shell of Ca is wide enough to take in part of the neighbours' states, so its weight at the Fermi level can be too high."], "values": {"filled_shells": {"Cu 3d": {"electrons_per_atom": 9.8, "centre_eV": -3.13, "lower_mark_eV": -3.4, "upper_mark_eV": -2.7}, "Ga 4s": {"electrons_per_atom": 1.6, "centre_eV": -5.93, "lower_mark_eV": -7.1, "upper_mark_eV": -2.3}, "Ga 4p": {"electrons_per_atom": 3.2, "centre_eV": -1.39, "lower_mark_eV": -3.4, "upper_mark_eV": -0.2}}, "states_at_the_fermi_level_per_eV_per_atom": 0.6, "mean_states_per_eV_per_atom_in_ranges_from_the_fermi_level": {"−1.5 to 0 eV": 0.59, "−0.3 to 0 eV": 0.7, "0 to 0.3 eV": 0.51, "0 to 1.5 eV": 0.59}, "shares_at_the_fermi_level_percent": {"Ga 4p": 54, "Ca 3d": 33, "Cu 3d": 3, "Ga 4s": 1, "the rest": 9}, "states_at_the_fermi_level_per_eV_per_atom_of_its_element": {"Ca 3d": 0.4, "Cu 3d": 0.11, "Ga 4s": 0.018, "Ga 4p": 0.97}}, "structure": {"cell": {"a": 12, "b": 4.443, "c": 11.39}, "sites": [["Ca", "4c", 0.0553, 0.25, 0.1216], ["Ca", "4c", 0.2075, 0.25, 0.8092], ["Ca", "4c", 0.3873, 0.25, 0.0663], ["Cu", "4c", 0.125, 0.25, 0.3746], ["Ga", "4c", 0.2919, 0.25, 0.5065], ["Ga", "4c", 0.4605, 0.25, 0.8078]], "relaxed_in": "r²SCAN", "starting_structure": "a calculated one from the Alexandria database"}, "ground_state": {"method": "r²SCAN", "program": "our DFT code", "energy_above_hull_meV_per_atom": 37, "magnetic_order": "none"}, "notes_on_the_results": {"notes": ["Within 1.5 eV of the Fermi level the density of states, per eV and atom and averaged over about 0.1 eV, is highest (0.82) at +0.80 eV. Within 1.5 eV of the Fermi level it is lowest (0.44) at −0.95 eV."]}, "run_times": {"this_property": ["Our DFT code, r²SCAN single point with density of states, 2 runs (24 atoms, 72 k-points, 540-point k-mesh for the density of states): 2.5 to 3.9 min each on 16 vCPUs (Intel Xeon).", "Of these, the runs added for the analysis of the shells (methods run: r²SCAN) used 39 vCPU-minutes.", "Of these, the runs added for the analysis of the Fermi level (methods run: r²SCAN) used 63 vCPU-minutes.", "A calculation may also rest on runs that weren't added for it."]}}